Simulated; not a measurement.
{"formula": "Y3RuI3", "space_group": "P2_1/m", "property": "orbital make-up of the electronic states", "method": {"name": "r²SCAN+rVV10, with Löwdin's projections of the states", "program": "our DFT code", "known_error": "In our tests on 61 crystals, our DFT code and VASP agreed within 0.05 eV on a centre and 1 point on a share nine times in ten, but another choice of orbitals often changes a share by 10 to 60% of itself, and typically moves a centre by 0.1 eV, or by 0.3 for an early metal's d and 0.7 for a metal's p."}, "notes": ["Our DFT code projects the states on free atoms' orbitals, made orthogonal by Löwdin's method, and our own script averages over energy, so counts and shares are approximate.", "A shell's centre is the mean energy of the middle 80% of its filled states, over all its element's atoms, and its marks are the means around their 10% and 90% points. Its count includes its share of the bonds, so a formally empty shell has one too.", "Energies are from the Fermi level, and states are counted down to −12 eV, or −17 for Y 4d and I 5p. A shell may have gaps between its marks, so its centre is a mean and needn't be a level. Weight in a distant band can pull a mark far out, and the centre too.", "Densities of states are of both spins, and are converged to about 5%, except beside narrow peaks and in dips. Those at the Fermi level are averaged over about 0.1 eV, so beside a steep edge they take in its tail.", "The rest of the states lies in shells that aren't named, such as most elements' outer s, or in no orbital, as between the atoms. Most metals' empty p shells aren't projected on, so their neighbours' counts and shares take in part of that weight.", "The d shell of Y is wide enough to take in part of the neighbours' states, so its weight in the filled states and at the Fermi level can be too high.", "These states are calculated without spin–orbit coupling, which would split I 5p."], "values": {"filled_shells": {"Y 4d": {"electrons_per_atom": 2.0, "centre_eV": -2.57, "lower_mark_eV": -6.9, "upper_mark_eV": -0.4}, "Ru 4d": {"electrons_per_atom": 7.5, "centre_eV": -2.05, "lower_mark_eV": -2.9, "upper_mark_eV": -1.4}, "I 5p": {"electrons_per_atom": 5.3, "centre_eV": -4.65, "lower_mark_eV": -5.8, "upper_mark_eV": -3.5}}, "states_at_the_fermi_level_per_eV_per_atom": 0.28, "mean_states_per_eV_per_atom_in_ranges_from_the_fermi_level": {"−1.5 to 0 eV": 0.37, "−0.3 to 0 eV": 0.31, "0 to 0.3 eV": 0.33, "0 to 1.5 eV": 0.43}, "shares_at_the_fermi_level_percent": {"Y 4d": 67, "Ru 4d": 6, "I 5p": 5, "the rest": 22}, "states_at_the_fermi_level_per_eV_per_atom_of_its_element": {"Y 4d": 0.43, "Ru 4d": 0.11, "I 5p": 0.033}}, "structure": {"cell": {"a": 8.703, "b": 4.197, "c": 12.126, "beta": 94.59}, "sites": [["Y", "2e", 0.1041, 0.25, 0.322], ["Y", "2e", 0.1303, 0.25, 0.873], ["Y", "2e", 0.7348, 0.25, 0.8924], ["Ru", "2e", 0.0564, 0.25, 0.0955], ["I", "2e", 0.1465, 0.25, 0.6068], ["I", "2e", 0.575, 0.25, 0.1356], ["I", "2e", 0.6362, 0.25, 0.629]], "relaxed_in": "r²SCAN+rVV10", "starting_structure": "a calculated one from the Materials Project"}, "ground_state": {"method": "r²SCAN+rVV10", "program": "our DFT code", "energy_above_hull_meV_per_atom": 0, "magnetic_order": "none"}, "notes_on_the_results": {"notes": ["Within 1.5 eV of the Fermi level the density of states, per eV and atom and averaged over about 0.1 eV, is highest (1.03) at the upper end of that range. Within 1.5 eV of the Fermi level it is lowest (0.052) at −0.95 eV."]}, "run_times": {"this_property": ["Our DFT code, r²SCAN+rVV10 single point with density of states (14 atoms, 108 k-points, 768-point k-mesh for the density of states): 89 s on 16 vCPUs (AMD EPYC)."]}}